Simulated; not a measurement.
{"formula": "Cu6Zn3Sn3Se4S8", "space_group": "Cm", "property": "Mössbauer parameters", "of": {"nucleus": "119Sn"}, "method": {"name": "r²SCAN", "program": "dft", "known_error": "In our tests its isomer shifts missed 27 measured ones by 0.12 mm/s on average, and its splittings were typically a quarter off, and too large for tin(II)."}, "notes": ["The parameters are for atoms at rest. Velocities are for the γ ray of 23.87 keV. The splitting has the sign of eQVzz, for the excited level's tabulated quadrupole moment Q of −132 mb (Stone, IAEA, INDC(NDS)-0833, 2021). A site's number counts its element's sites in the structure's order.", "The isomer shift is against CaSnO₃ or SnO₂, from the density at the nucleus by a straight line that is fitted to the measured shifts of 27 sites. How well it ranks similar crystals hasn't been tested.", "Spin–orbit coupling is left out, which can move the gradients at and beside Sn. In our tests it moved some heavy elements' by next to nothing, and Bi's in Bi₂Se₃ by over half.", "Where the asymmetry is near 1, the signs and Vzz's axis say little.", "The remaining notes are on the crystal's structure and ground state.", "The ground state's band edges weren't searched for again with spin–orbit coupling, so its gap with that may be too wide. The ground state's two gaps alone don't show whether spin–orbit coupling has inverted the bands.", "r²SCAN puts Cu's and Ag's filled d levels too high, so such a compound's gap is typically 0.6 to 1.1 eV too narrow, and can close."], "values": {"sites": {"Sn1": {"isomer_shift_mm_per_s": 1.75, "quadrupole_splitting_mm_per_s": 0.17, "Vzz_1e21_V_per_m2": -2.07, "asymmetry": 0.28, "Vzz_axis": "along a"}, "Sn2": {"isomer_shift_mm_per_s": 1.72, "quadrupole_splitting_mm_per_s": 0.2, "Vzz_1e21_V_per_m2": -2.23, "asymmetry": 0.81, "Vzz_axis": "at 50° to its shortest bond (to S)"}, "Sn3": {"isomer_shift_mm_per_s": 1.71, "quadrupole_splitting_mm_per_s": 0.19, "Vzz_1e21_V_per_m2": -2.12, "asymmetry": 0.83, "Vzz_axis": "at 49° to its shortest bond (to S)"}}, "mean_isomer_shift_mm_per_s": 1.73}, "structure": {"cell": {"a": 7.799, "b": 7.742, "c": 17.033, "beta": 103.3}, "sites": [["Cu", "4b", 0, 0.2345, 0], ["Cu", "4b", 0.1628, 0.2498, 0.3289], ["Cu", "4b", 0.3354, 0.2361, 0.6698], ["Zn", "2a", 0.1785, 0, 0.8422], ["Zn", "2a", 0.507, 0, 0.5133], ["Zn", "2a", 0.8412, 0, 0.1723], ["Sn", "2a", 0.0023, 0, 0.5086], ["Sn", "2a", 0.3323, 0, 0.1702], ["Sn", "2a", 0.6662, 0, 0.8401], ["Se", "2a", 0.2189, 0, 0.4168], ["Se", "2a", 0.5495, 0, 0.0791], ["Se", "2a", 0.695, 0, 0.4161], ["Se", "2a", 0.8852, 0, 0.7499], ["S", "2a", 0.0335, 0, 0.084], ["S", "2a", 0.3686, 0, 0.7529], ["S", "4b", 0.0493, 0.2551, 0.5973], ["S", "4b", 0.2141, 0.2437, 0.9275], ["S", "4b", 0.3772, 0.2565, 0.2578]], "relaxed_in": "r²SCAN", "starting_structure": "a calculated one from the Materials Project"}, "ground_state": {"method": "r²SCAN", "program": "dft", "energy_above_hull_meV_per_atom": 18, "magnetic_order": "none"}, "notes_on_the_results": {"notes": ["By Löwdin's projections, Sn1's valence shell holds 1.29 s and 1.99 p electrons, of which the p orbital along the axis of Vzz holds 0.69 electrons, and the two across it 0.65 each on average; Sn2's valence shell holds 1.28 s and 1.97 p electrons, of which the p orbital along the axis of Vzz holds 0.68 electrons, and the two across it 0.64 each on average; Sn3's valence shell holds 1.27 s and 1.97 p electrons, of which the p orbital along the axis of Vzz holds 0.68 electrons, and the two across it 0.64 each on average. These counts move charge from anions to cations, so they compare only between sites with like neighbours, and to about 0.03 electron. In our tests an imbalance of under 0.2 electron followed the gradient poorly. In a few test crystals an s electron was worth about +3.6 mm/s of shift, and a p electron −0.4."]}, "run_times": {"this_property": ["r²SCAN single point with electric field gradients (24 atoms, 80 k-points): 26 s on 16 vCPUs (AMD EPYC).", "r²SCAN single point (24 atoms, 80 k-points): 40 s on 16 vCPUs (AMD EPYC).", "Together these used 18 vCPU-minutes."]}}